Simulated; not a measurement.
{"formula": "Cu2CdSiSeS3", "space_group": "Cm", "property": "Bader charges", "method": {"name": "r²SCAN, with Bader's analysis of the density", "program": "our DFT code", "known_error": "In our tests on over 100 crystals, our DFT code's and VASP's mean charges of an element differed by 0.01 e in the median, and by about 0.3 e at most, in perchlorates, where our DFT code's match a calculation with all the electrons."}, "notes": ["A Bader charge is not an oxidation state: in a salt it's usually smaller, and in an alloy it also counts how the atoms share the space.", "Our own script averages the atoms' charges, and gives any maximum of the density on a bond between two like atoms of a non-metal or metalloid to those atoms.", "The remaining notes are on the crystal's structure and ground state.", "r²SCAN puts Cu's and Ag's filled d levels too high, so such a compound's gap is typically 0.6 to 1.1 eV too narrow, and can close."], "structure": {"cell": {"a": 7.823, "b": 7.805, "c": 6.473, "beta": 126.49}, "sites": [["Cu", "4b", 0, 0.2357, 0], ["Cd", "2a", 0.4908, 0, 0.4784], ["Si", "2a", 0.9813, 0, 0.4806], ["Se", "2a", 0.3443, 0, 0.7537], ["S", "2a", 0.8945, 0, 0.7394], ["S", "4b", 0.3595, 0.2823, 0.2265]], "relaxed_in": "r²SCAN", "starting_structure": "a calculated one from the Open Quantum Materials Database"}, "values": {"mean_charges_e": {"Cu": 0.51, "Cd": 0.93, "Si": 2.51, "Se": -0.97, "S": -1.16}, "mean_basin_volumes_Å3": {"Cu": 14.2, "Cd": 19.6, "Si": 6.8, "Se": 28.6, "S": 25.1}}, "ground_state": {"method": "r²SCAN", "program": "our DFT code", "energy_above_hull_meV_per_atom": 14, "magnetic_order": "none"}, "run_times": {"this_property": ["Our DFT code, r²SCAN single point with Bader charges (8 atoms, 245 k-points): 26 s on 4 vCPUs (AMD EPYC)."]}}